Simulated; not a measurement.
{"step": "SiCl3CH2CHCH2* → CH2CHCH2* + SiCl3*", "face": "NiSi₂(111)", "about": "Part of a network of reactions for the thermal atomic layer deposition of NiSi2 on itself. The slab was cut from the crystal at rev-vdW-DF2's lattice (a = 5.437 Å), and is 10.9 Å thick, with its lowest 50% of atoms held and Si outermost. In rev-vdW-DF2 it had the lowest surface energy of 18 endings of 9 low-index faces that aren't polar, each in its smallest cell, at chemical potentials midway between those of the film's equilibria with its two neighbouring solids. In rev-vdW-DF2's tests of this slab with Cl, CO and an adatom, a finer k-mesh than the energies' moved an energy of adsorption by up to 0.02 eV (2.5%), a wider cell (where the site was the same) by 0.009 eV (1.1%), and more held layers by 0.01 eV (1.2%), where the percentages are of those energies' mean size.", "method": "Plane-wave PAW DFT in our DFT code. rev-vdW-DF2 made the structures and vibrations, from starts that learned potentials proposed, and r²SCAN+rVV10, optB88-vdW and RPBE are single points on those structures. optB88-vdW is close kin to rev-vdW-DF2, so their agreement shows little, and RPBE has no dispersion, so it binds large fragments too weakly. A star marks what is adsorbed. Each fragment is alone in its cell on a clean face, where a film that grows is crowded and rough. Energies are electronic, with no zero-point energy unless they say so. The slab is Ni36Si72, with its lowest 54 atoms held, in a cell of 1.15 nm² by 30 Å, with a dipole correction. Its k-mesh is 2×2 shifted for structures and 3×3 shifted for energies, which are extrapolated from a Gaussian smearing of 0.2 eV. Each energy had a search for lower electronic states. rev-vdW-DF2's also tested for a magnet, and the other methods have spin only where it found one. Wavenumbers are with the slab held still, so by the reduced mass the stretch of a bond to one of its atoms is too low, by up to about half where that atom is much the lighter. Reactants and products are each at their lowest found, and apart, from runs that aren't among those timed here. For a metal complex that any cycle doses, a whole silane, H2, O2, O3 and N2O, that is only among the forms in which it lands from the gas. Free molecules and solids were relaxed in rev-vdW-DF2 too, in cells and meshes of their own, and each method has one cutoff for them and the slab. Atoms count as bonded within 1.22 times the sum of their covalent radii plus 0.1 Å, and hollows of different stacking aren't told apart.", "search": "The learned potential PET-MAD began 18 scans and 40 guesses with the bonds half made, and refined the lowest, which it also tried at 24 other places. Another learned potential climbed from 32 copies of the lowest tops. DFT tried 1 of the lowest paths, and a lower one may exist. Moves between sites and conformers are taken to be faster than the step. One calculator jumped between all these structures, which is the likely cause of any warning on its trajectory's energy.", "known_errors": ["Against 15 barriers of small molecules on Ru, Rh, Ir and NiAl, derived from measurements (three are those of functionals that match molecular beams, one of them RPBE), the mean absolute error was 0.41 eV (46% of the mean size) in rev-vdW-DF2, 0.50 (55%) in r²SCAN+rVV10, 0.35 (39%) in optB88-vdW and 0.16 (18%) in RPBE. On average rev-vdW-DF2 put the 7 from the gas 0.56 eV (77%) too low, the 5 splittings on the surface 0.29 eV (31%) too low and the 3 recombinations 0.28 eV (22%) too high. In rev-vdW-DF2, 29 differences between them of over 0.2 eV (0.87 on average) were 58% off, and 86% had the right sign. So rev-vdW-DF2 missed our pass mark (0.2 eV and 25%, with differences under 50% off and 85% right in sign). RPBE met it. Trends between faces are barely tested. No measured case had a halogen, a precursor or a large ligand, or was on Mo or a silicide.", "A random 162 steps were searched again on PET-MAD alone, about three times as hard and from another seed. In rev-vdW-DF2 its top was over 0.1 eV lower (about 14% of a typical barrier) in 24, and that much higher in 11. Only 10 of the lower ones were converged saddles that lead to the products, and those were at most 0.5 eV lower.", "As a test of the program alone, VASP made r²SCAN+rVV10 single points on the same structures for 1099 steps of smaller fragments without spin. Its barriers differed from our DFT code's by a mean 0.004 eV (0.6% of their mean size), and by at most 0.03."], "outcome": "The top is a saddle that was converged on DFT's forces, with a negative curvature along its mode. DFT relaxations from its two sides gave the structures before and after it. Those could stop at 0.05 eV/Å, so either may be a shelf and no true minimum.", "top_above_the_reactants_eV": {"rev-vdW-DF2": 1.39, "r²SCAN+rVV10": 1.51, "optB88-vdW": 1.42, "RPBE": 1.55, "range": "0.16 eV, 11% of their mean size (0.12 eV without RPBE)"}, "top_above_the_free_molecule_eV": {"rev-vdW-DF2": 0.23, "r²SCAN+rVV10": 0.19, "optB88-vdW": 0.16, "RPBE": 1.57, "range": "1.41 eV, 262% of their mean size (0.07 eV without RPBE)", "signs": "agree"}, "reaction_energy_eV": {"rev-vdW-DF2": -0.39, "r²SCAN+rVV10": -0.43, "optB88-vdW": -0.4, "RPBE": -0.3, "range": "0.13 eV, 34% of their mean size (0.04 eV without RPBE)", "signs": "agree"}, "rates": {"about": "By transition-state theory, at kT/h over the highest in free energy of the top and the two sides, with no tunnelling, diffusion or count of equivalent paths. Where two fragments meet, a constant is per site, and is to be multiplied by both coverages. The adsorbate's atoms vibrate harmonically on a rigid slab, with imaginary modes and those under 50 cm⁻¹ raised to that, which understates the entropy of what is loosely bound.", "°C": [200, 300, 400], "forward": {"rev-vdW-DF2_zero_point_change_to_the_top_eV": -0.07, "rev-vdW-DF2_prefactor_over_the_top_at_300_°C_per_s": "1.7e+13", "log10_rate_constant_per_s": {"rev-vdW-DF2": [-1.0, 1.6, 3.4], "r²SCAN+rVV10": [-2.2, 0.6, 2.6], "optB88-vdW": [-1.3, 1.3, 3.2], "RPBE": [-2.6, 0.2, 2.2], "range": [1.6, 1.4, 1.2], "range_without_RPBE": [1.2, 1.0, 0.8]}}, "backward": {"rev-vdW-DF2_zero_point_change_to_the_top_eV": -0.05, "rev-vdW-DF2_prefactor_over_the_top_at_300_°C_per_s": "3.1e+13", "log10_rate_constant_per_s": {"rev-vdW-DF2": [-5.1, -1.8, 0.5], "r²SCAN+rVV10": [-6.7, -3.1, -0.6], "optB88-vdW": [-5.5, -2.1, 0.3], "RPBE": [-5.8, -2.4, 0.1], "range": [1.6, 1.3, 1.1], "range_without_RPBE": [1.6, 1.3, 1.1]}}, "from_the_gas": {"about": "Of an ideal gas that is trapped at every collision, and then either leaves or takes this step, on 15 sites a nm².", "collisions_per_site_and_s_at_10_Pa": [6100.0, 5500.0, 5100.0], "log10_chance_per_collision": {"rev-vdW-DF2": [-8.4, -7.9, -7.4], "r²SCAN+rVV10": [-8.0, -7.5, -7.2], "optB88-vdW": [-7.7, -7.3, -7.0], "RPBE": [-22.7, -19.7, -17.5], "range": [15.0, 12.4, 10.5], "range_without_RPBE": [0.7, 0.6, 0.4]}}}, "in_rev-vdW-DF2": {"apart": {"SiCl3CH2CHCH2*": "C to 1 Si (×2)", "CH2CHCH2*": "C to 1 Si (×3)", "SiCl3*": "Si to 1 Si"}, "along_the_path": {"before": {"eV_against_the_top_on_the_structures_mesh": -0.76, "parting_C6–Si9_Å": 1.86, "bonded": "no bond to the slab"}, "top": {"eV_against_the_top_on_the_structures_mesh": 0.0, "parting_C6–Si9_Å": 2.02, "bonded": "C to 1 Si; Si to 1 Si"}, "after": {"eV_against_the_top_on_the_structures_mesh": -1.59, "parting_C6–Si9_Å": 5.91, "bonded": "C to 1 Si; Si to 1 Si"}}, "at_the_top": {"bonds_to_the_slab_Å": {"C1–Si(s)": [2.01], "Si9–Si(s)": [2.65]}, "own_bonds_Å": {"C1–C4": 1.44, "C4–C6": 1.43, "C6–Si9": 2.02, "Si9–Cl10": 2.12, "Si9–Cl11": 2.16, "Si9–Cl12": 2.11}, "bader_charge_e": -0.57, "bader_charges_e": {"C1": -0.51, "C4": -0.0, "C6": -0.51, "Si9": 2.33, "Cl10": -0.73, "Cl11": -0.73, "Cl12": -0.73}, "work_function_eV": {"clean": 4.74, "with_it": 5.07}, "largest_move_of_a_slab_atom_Å": 0.13, "wavenumbers_cm-1": "82i 37 44 49 71 91 117 123 154 179 206 245 259 288 371 393 430 496 541 655 705 781 926 1002 1029 1056 1169 1214 1333 1395 1435 2914 2916 2991 3026 3048", "structure_Å": "C1 0.00 0.00 2.05; H2 0.27 -1.03 2.30; H3 -1.10 0.12 2.10; C4 0.69 0.99 2.85; H5 1.41 0.64 3.60; C6 0.51 2.39 2.72; H7 0.19 2.87 3.66; H8 -0.15 2.70 1.89; Si9 2.24 3.41 2.77; Cl10 4.14 2.50 2.50; Cl11 2.36 3.19 4.91; Cl12 2.14 5.52 2.79; Si(s) 0.18 0.19 0.06; Si(s) 2.08 3.52 0.13"}}, "notes": ["SiCl3CH2CHCH2* is taken as it lands from the gas, with no full bond from its Si to the slab. A form with one may be much lower, and may be the one in which it lands on another face."], "run_times": ["a search for a fragment's poses with the learned potential PET-MAD (120 atoms): 1,495 s on 16 vCPUs (AMD EPYC).", "a search for a step's saddles with the learned potential PET-MAD (120 atoms): 2,670 s on 16 vCPUs (AMD EPYC).", "rev-vdW-DF2 search for a saddle and its ends in our DFT code, with the learned potential PET-MAD choosing the steps (120 atoms): 756 s on 16 vCPUs (AMD EPYC).", "rev-vdW-DF2 relaxation of a slab in our DFT code (108 atoms): 33 s on 16 vCPUs (AMD EPYC).", "rev-vdW-DF2 single point on a slab in our DFT code, with a search for lower electronic states, 3 runs (108 to 120 atoms): 26 to 335 s each on 16 vCPUs (AMD EPYC).", "r²SCAN+rVV10 single point on a slab in our DFT code, with a search for lower electronic states, 2 runs (108 to 120 atoms): 154 to 193 s each on 16 vCPUs (AMD EPYC).", "optB88-vdW single point on a slab in our DFT code, with a search for lower electronic states, 2 runs (108 to 120 atoms): 47 to 76 s each on 16 vCPUs (AMD EPYC).", "RPBE single point on a slab in our DFT code, with a search for lower electronic states, 2 runs (108 to 120 atoms): 34 to 50 s each on 16 vCPUs (AMD EPYC).", "searches for saddles and their ends with a learned potential, and not DFT (120 atoms): 38 s on one shared H100.", "rev-vdW-DF2 force constants of an adsorbate by finite differences in our DFT code, 2 runs (120 atoms): 580 to 595 s each on 16 vCPUs (AMD EPYC)."]}